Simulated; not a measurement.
{"material": "Fd-3m LiGa(111) on P6₃/mmc V₂AlC(0001)", "family": "joints between two conductors", "design": {"substrate": "V2AlC", "film": "LiGa", "fit": 1}, "method": "One abrupt interface between two stoichiometric slabs in vacuum, at 0 K, with the film strained to the substrate. Indices are on the axes of each space group's standard setting. Each crystal was relaxed beforehand in r²SCAN+rVV10 in VASP. The learned potential PET-MAD ranked its faces and endings, and with D3 chose the arrangement, and but for magnetic metals and some other magnets set the film's thinning and inner displacements and each slab's far face, which DFT holds as they are. r²SCAN+rVV10 in our DFT code (PAW, 480 eV, dipole correction) relaxed up to 6 Å on each side of the interface, and the same atoms of each slab alone, for up to three pairs of endings. The values are those of the pair with the highest work of separation less the cost of its two cuts, which is the potential's less what the bare slabs gain in DFT.", "check_against_measurements": {"summary": "The works were compared with published values for 30 pairs. The 6 pairs of solid elements, whose values rest on estimated surface energies, were 0.27 J/m² off (root mean square), but the 24 of a metal on a carbide, nitride or boride, mostly measured as liquid drops and then raised by 28% (the median by which the solid metals' calculated surface energies exceed their liquids' measured surface tensions), were 1.3 J/m² too high on average, and their differences hardly beat predicting none (1.15 against 1.26 J/m²). The work functions of 41 faces, nearly all of elements, were 0.31 eV off, and 0.11 eV too low on average. Works between other compounds, and the distance, are unchecked. About a fifth of the library was added after this comparison: most of its magnets, ordered alloys and semimetals, every crystal of over 24 atoms, and those with Pr, Nd or a noble gas.", "properties": {"work of separation": {"bar": "missed, with an error in a change of 1.18 J/m², against a bar of 0.45 and 1.44 for predicting no change", "least_change_taken_as_resolved": "1.45 J/m²"}, "contact potential": {"bar": "missed, with an error in a change of 0.41 eV, against a bar of 0.30 and 0.82 for predicting no change", "least_change_taken_as_resolved": "0.45 eV"}}}, "warnings": ["Nothing tests how far the two crystals would react in time, or whether this interface could be grown. Other faces, endings or oxygen contents can give very different values."], "caution": "Some of these results are doubtful; see the notes after them.", "substrate": {"formula": "V2AlC", "space_group": "P6_3/mmc", "lattice_lengths_A": [2.88, 2.88, 13.097], "face": "(0001)", "cells_in_the_ending": 1, "outer_planes_before_relaxing": "V, C at 1.1 Å, V at 2.3 Å", "on_the_relaxed_bare_face": "each element's outermost atom lies at a depth of 0.0 Å for V, 1.0 Å for C and 4.4 Å for Al", "bare_work_function_eV": 4.91}, "film": {"formula": "LiGa", "space_group": "Fd-3m", "lattice_lengths_A": [6.139, 6.139, 6.139], "face": "(111)", "cells_in_the_ending": 1, "outer_planes_before_relaxing": "Li, Ga at 0.9 Å, Ga at 1.8 Å, Li at 2.7 Å", "on_the_relaxed_bare_face": "each element's outermost atom lies at a depth of 0.0 Å for Li and 1.1 Å for Ga", "note": "The lattice lengths are the unstrained crystal's, and the bare levels the strained film's.", "bare_work_function_eV": 3.11}, "fit": "4 cells of LiGa(111) on 9 of V₂AlC(0001), with [01-1] along [11-20], in 64.6 Å² and 136 atoms; the film is strained by −0.5% and −0.5% in the plane and +0.3% along its normal", "values": {"work_of_separation_J_per_m2": 2.4, "shortest_distance_across_A": 2.46, "contact_potential_eV": -1.8}, "standard_errors": {}, "definitions": {"work_of_separation_J_per_m2": "The energy to part the interface into two relaxed slabs, with the film still strained.", "shortest_distance_across_A": "The shortest distance between an atom of the substrate and one of the film.", "contact_potential_eV": "The film's work function less the substrate's, on the bare faces that join."}, "search": ["the learned potential PET-MAD, with D3's dispersion, relaxed 32 placings of 2 pairs of endings, and has a work of separation of 2.80 J/m² for this one", "V₂AlC ends, before relaxing and in one cell of its face, in V, C at 1.1 Å, V at 2.3 Å", "LiGa ends, before relaxing and in one cell of its face, in Li, Ga at 0.9 Å, Ga at 1.8 Å, Li at 2.7 Å"], "other_endings": [], "bonding": "shortest distance across 2.46 Å (Li–V, the film's atom first); contacts within 1.17 times their covalent radii and 0.7 Å of both atoms' shortest: Li–V 18.6 per nm² at 2.46–3.07 Å, Ga–V 23.2 per nm² at 2.61–3.17 Å", "structure": {"cell_A": [[8.639, 0.0, 0.0], [-4.32, 7.482, 0.0], [0.0, 0.0, 40.32]], "symbols": "Al V C V Al V C V Al V C V Al V C V Al V C V Al V C V Al V C V Al V C V Al V C V Al V C V Al V C V Al V C V Al V C V Al V C V Al V C V Al V C V Al V C V Al V C V Li Ga Ga Li Li Ga Ga Li Li Ga Ga Li Li Ga Ga Li Li Ga Ga Li Li Ga Ga Li Li Ga Ga Li Li Ga Ga Li Li Ga Ga Li Li Ga Ga Li Li Ga Ga Li Li Ga Ga Li Li Ga Ga Li Li Ga Ga Li Li Ga Ga Li Li Ga Ga Li", "substrate_atoms": 72, "positions_from_the_learned_potential_A": [[0.0, 1.67, 7.05], [1.44, 0.83, 9.26], [0.0, 0.0, 10.38], [0.0, 1.67, 11.51], [1.44, 0.83, 13.66], [-0.0, 1.63, 15.83], [4.3, 7.47, 17.02], [1.46, 0.84, 18.07], [-1.44, 4.16, 7.05], [0.0, 3.33, 9.26], [-1.44, 2.5, 10.38], [-1.44, 4.16, 11.51], [0.0, 3.33, 13.66], [-1.44, 4.15, 15.76], [7.2, 2.46, 16.92], [-0.05, 3.35, 17.93], [-2.88, 6.65, 7.05], [-1.44, 5.82, 9.26], [-2.88, 4.99, 10.38], [-2.88, 6.65, 11.51], [-1.44, 5.82, 13.66], [-2.91, 6.66, 15.83], [5.73, 5.0, 16.92], [-1.44, 5.76, 17.93], [2.88, 1.67, 7.05], [4.32, 0.83, 9.26], [2.88, 0.0, 10.38], [2.88, 1.67, 11.51], [4.32, 0.83, 13.66], [2.88, 1.66, 15.81], [-1.44, 7.48, 16.93], [4.3, 0.84, 18.07], [1.44, 4.16, 7.05], [2.88, 3.33, 9.26], [1.44, 2.5, 10.38], [1.44, 4.16, 11.51], [2.88, 3.33, 13.66], [1.47, 4.18, 15.83], [1.44, 2.49, 16.93], [2.88, 3.3, 18.07], [0.0, 6.65, 7.05], [1.44, 5.82, 9.26], [0.0, 4.99, 10.38], [0.0, 6.65, 11.51], [1.44, 5.82, 13.66], [0.03, 6.66, 15.83], [0.03, 5.0, 16.91], [1.44, 5.81, 18.17], [5.76, 1.67, 7.05], [7.2, 0.83, 9.26], [5.76, 0.0, 10.38], [5.76, 1.67, 11.51], [7.2, 0.83, 13.66], [5.77, 1.62, 15.83], [1.46, 7.47, 17.02], [7.2, 0.83, 18.17], [4.32, 4.16, 7.05], [5.76, 3.33, 9.26], [4.32, 2.5, 10.38], [4.32, 4.16, 11.51], [5.76, 3.33, 13.66], [4.29, 4.17, 15.83], [4.32, 2.49, 16.93], [5.81, 3.35, 17.93], [2.88, 6.65, 7.05], [4.32, 5.82, 9.26], [2.88, 4.99, 10.38], [2.88, 6.65, 11.51], [4.32, 5.82, 13.66], [2.88, 6.65, 15.88], [2.88, 5.01, 17.02], [4.32, 5.81, 18.17], [5.04, 2.9, 33.27], [7.2, 1.65, 32.21], [-1.43, 4.15, 31.5], [5.04, 2.9, 30.53], [7.2, 1.65, 29.57], [-1.44, 4.15, 28.69], [5.04, 2.9, 27.8], [7.2, 1.65, 26.92], [-1.44, 4.15, 26.03], [5.04, 2.9, 25.14], [7.2, 1.69, 24.23], [-1.44, 4.13, 22.88], [4.72, 2.71, 22.52], [7.2, 1.7, 21.48], [-1.44, 4.15, 20.18], [0.73, 2.9, 20.2], [-1.44, 6.64, 33.27], [0.72, 5.39, 32.21], [5.04, 0.41, 31.5], [-1.44, 6.64, 30.53], [0.72, 5.39, 29.57], [5.04, 0.41, 28.69], [-1.44, 6.64, 27.8], [0.72, 5.39, 26.92], [5.04, 0.41, 26.03], [-1.44, 6.64, 25.14], [0.68, 5.37, 24.23], [5.1, 0.36, 23.34], [-1.44, 6.97, 22.53], [0.67, 5.37, 21.48], [5.14, 0.35, 20.51], [2.88, 6.64, 20.27], [0.72, 2.9, 33.27], [2.88, 1.65, 32.21], [2.88, 4.15, 31.5], [0.72, 2.9, 30.53], [2.88, 1.65, 29.57], [2.88, 4.15, 28.69], [0.72, 2.9, 27.8], [2.88, 1.65, 26.92], [2.88, 4.15, 26.03], [0.72, 2.9, 25.14], [2.88, 1.65, 24.28], [2.89, 4.22, 23.35], [1.03, 2.73, 22.53], [2.88, 1.66, 20.18], [2.88, 4.27, 20.51], [5.03, 2.9, 20.19], [2.88, 6.64, 33.27], [5.04, 5.39, 32.21], [0.73, 0.41, 31.5], [2.88, 6.64, 30.53], [5.04, 5.39, 29.57], [0.72, 0.41, 28.69], [2.88, 6.64, 27.8], [5.04, 5.39, 26.92], [0.72, 0.41, 26.03], [2.88, 6.64, 25.14], [5.08, 5.37, 24.23], [0.66, 0.37, 23.34], [2.88, 6.63, 22.59], [5.08, 5.37, 21.48], [0.61, 0.35, 20.5], [-1.45, 6.66, 20.19]], "relaxed_positions_A": [[0.0, 1.67, 7.05], [1.44, 0.83, 9.26], [0.0, 0.0, 10.38], [0.0, 1.67, 11.51], [1.44, 0.83, 13.66], [-0.0, 1.64, 15.83], [4.3, 7.48, 17.02], [1.45, 0.83, 18.06], [-1.44, 4.16, 7.05], [0.0, 3.33, 9.26], [-1.44, 2.5, 10.38], [-1.44, 4.16, 11.51], [0.0, 3.33, 13.66], [-1.45, 4.16, 15.75], [7.19, 2.47, 16.9], [-0.05, 3.36, 17.92], [-2.88, 6.65, 7.05], [-1.44, 5.82, 9.26], [-2.88, 4.99, 10.38], [-2.88, 6.65, 11.51], [-1.44, 5.82, 13.66], [-2.91, 6.68, 15.82], [5.73, 5.01, 16.89], [-1.44, 5.76, 17.92], [2.88, 1.67, 7.05], [4.32, 0.83, 9.26], [2.88, 0.0, 10.38], [2.88, 1.67, 11.51], [4.32, 0.83, 13.66], [2.87, 1.67, 15.81], [-1.45, 7.48, 16.94], [4.31, 0.84, 18.07], [1.44, 4.16, 7.05], [2.88, 3.33, 9.26], [1.44, 2.5, 10.38], [1.44, 4.16, 11.51], [2.88, 3.33, 13.66], [1.46, 4.17, 15.82], [1.44, 2.5, 16.95], [2.88, 3.31, 18.07], [0.0, 6.65, 7.05], [1.44, 5.82, 9.26], [0.0, 4.99, 10.38], [0.0, 6.65, 11.51], [1.44, 5.82, 13.66], [0.02, 6.68, 15.82], [0.02, 5.0, 16.9], [1.42, 5.81, 18.15], [5.76, 1.67, 7.05], [7.2, 0.83, 9.26], [5.76, 0.0, 10.38], [5.76, 1.67, 11.51], [7.2, 0.83, 13.66], [5.75, 1.63, 15.82], [1.45, 7.48, 17.02], [7.2, 0.85, 18.16], [4.32, 4.16, 7.05], [5.76, 3.33, 9.26], [4.32, 2.5, 10.38], [4.32, 4.16, 11.51], [5.76, 3.33, 13.66], [4.28, 4.17, 15.82], [4.32, 2.5, 16.94], [5.81, 3.36, 17.93], [2.88, 6.65, 7.05], [4.32, 5.82, 9.26], [2.88, 4.99, 10.38], [2.88, 6.65, 11.51], [4.32, 5.82, 13.66], [2.87, 6.66, 15.88], [2.87, 5.01, 17.02], [4.34, 5.81, 18.13], [5.06, 2.88, 33.31], [7.22, 1.64, 32.26], [-1.41, 4.13, 31.55], [5.06, 2.88, 30.57], [7.22, 1.63, 29.62], [-1.42, 4.13, 28.73], [5.06, 2.89, 27.85], [7.22, 1.64, 26.96], [-1.42, 4.13, 26.08], [5.06, 2.89, 25.19], [7.2, 1.7, 24.28], [-1.43, 4.13, 22.95], [4.8, 2.75, 22.56], [7.22, 1.69, 21.5], [-1.45, 4.16, 20.21], [0.74, 2.89, 20.21], [-1.42, 6.62, 33.31], [0.75, 5.38, 32.26], [5.07, 0.39, 31.55], [-1.42, 6.62, 30.57], [0.74, 5.37, 29.62], [5.06, 0.39, 28.73], [-1.42, 6.63, 27.85], [0.74, 5.38, 26.96], [5.06, 0.39, 26.08], [-1.42, 6.63, 25.19], [0.68, 5.37, 24.28], [5.12, 0.36, 23.35], [-1.43, 6.91, 22.57], [0.7, 5.36, 21.49], [5.17, 0.33, 20.47], [2.9, 6.63, 20.26], [0.74, 2.88, 33.31], [2.9, 1.64, 32.26], [2.91, 4.13, 31.55], [0.74, 2.88, 30.57], [2.9, 1.63, 29.62], [2.9, 4.13, 28.73], [0.74, 2.89, 27.85], [2.9, 1.64, 26.96], [2.9, 4.13, 26.08], [0.74, 2.89, 25.19], [2.89, 1.65, 24.32], [2.9, 4.21, 23.37], [1.01, 2.74, 22.56], [2.89, 1.66, 20.15], [2.89, 4.28, 20.49], [5.03, 2.85, 20.21], [2.9, 6.62, 33.31], [5.06, 5.38, 32.26], [0.75, 0.39, 31.55], [2.9, 6.62, 30.57], [5.06, 5.37, 29.62], [0.74, 0.39, 28.73], [2.9, 6.63, 27.85], [5.06, 5.38, 26.96], [0.74, 0.39, 26.08], [2.9, 6.63, 25.19], [5.08, 5.37, 24.29], [0.67, 0.36, 23.36], [2.91, 6.62, 22.62], [5.11, 5.35, 21.47], [0.61, 0.33, 20.49], [-1.41, 6.68, 20.21]], "largest_force_eV_per_A": 0.03}, "notes_on_the_results": {"warnings": ["The joined cell has rearranged, moving an atom of Ga in LiGa by 1.5 Å, and another search could end elsewhere."]}, "run_times": ["structure search with the learned potential PET-MAD and D3 (136 atoms): 166 s on 16 vCPUs (AMD EPYC).", "r²SCAN+rVV10 relaxation of a slab in our DFT code, 3 runs (64 to 136 atoms): 32 to 239 s each on 16 vCPUs (AMD EPYC, Intel Xeon).", "r²SCAN+rVV10 single point of a slab in our DFT code, 3 runs (64 to 136 atoms): 51 to 253 s each on 16 vCPUs (AMD EPYC, Intel Xeon)."]}